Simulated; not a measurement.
{"formula": "Y2Fe4Co13", "space_group": "R3m", "property": "electric field gradients and quadrupole couplings", "method": {"name": "r²SCAN", "program": "dft", "known_error": "In our tests on 74 crystals, none a known magnet or with a U, 83 quadrupole couplings lay typically 10% from the measured ones, but small ones can be far off, and in four salts with nearly degenerate d orbitals Fe's Mössbauer splittings were mostly 1.6 to 3 times too large."}, "notes": ["The gradients are for atoms at rest. Vzz is the tensor's principal value of largest size. A coupling is the size of eQVzz/h, for the isotope's tabulated quadrupole moment Q (Stone, IAEA, INDC(NDS)-0833, 2021). A site's number counts its element's sites in the structure's order.", "The gradients are those of the magnetic state, whose order, uneven filling of the orbitals or slight distortion can give a site a gradient or an asymmetry that the structure's symmetry forbids. Where it makes a site's atoms differ, the largest is given. An NQR line leaves out the hyperfine field of that order, which would split it.", "The remaining notes are on the crystal's structure and ground state.", "r²SCAN puts the magnetic metals Cr, Fe and Co too low in energy beside many of their compounds, so one that has been made can seem unstable, most of all where that element is among its competing phases.", "r²SCAN can give a metal moments that are too large, or that the real one lacks, and can choose the wrong order."], "caution": "Some of these results are doubtful; see the notes after them.", "values": {"sites": {"Y1": {"Vzz_1e21_V_per_m2": 2.89, "asymmetry": 0.0}, "Y2": {"Vzz_1e21_V_per_m2": 3.59, "asymmetry": 0.0}, "Fe1": {"Vzz_1e21_V_per_m2": 1.44, "asymmetry": 0.0}, "Fe2": {"Vzz_1e21_V_per_m2": 5.59, "asymmetry": 0.16}, "Co1": {"Vzz_1e21_V_per_m2": 4.0, "asymmetry": 0.0, "Vzz_axis": "along c (towards a neighbouring Fe)", "isotope": "59Co", "quadrupole_coupling_size_MHz": 40.6, "highest_NQR_line_MHz": 8.7}, "Co2": {"Vzz_1e21_V_per_m2": -5.49, "asymmetry": 0.88, "Vzz_axis": "at right angles to c", "isotope": "59Co", "quadrupole_coupling_size_MHz": 55.8, "highest_NQR_line_MHz": 11.0}, "Co3": {"Vzz_1e21_V_per_m2": -6.91, "asymmetry": 0.66, "Vzz_axis": "at right angles to c", "isotope": "59Co", "quadrupole_coupling_size_MHz": 70.2, "highest_NQR_line_MHz": 14.3}, "Co4": {"Vzz_1e21_V_per_m2": -3.68, "asymmetry": 0.51, "Vzz_axis": "at 16° to its shortest bond (to Fe)", "isotope": "59Co", "quadrupole_coupling_size_MHz": 37.4, "highest_NQR_line_MHz": 7.8}}}, "structure": {"cell": {"a": 8.32, "c": 12.248}, "sites": [["Y", "3a", 0, 0, 0], ["Y", "3a", 0, 0, 0.3177], ["Fe", "3a", 0, 0, 0.5679], ["Fe", "9b", 0.1701, 0.8299, 0.4939], ["Co", "3a", 0, 0, 0.7559], ["Co", "9b", 0.1675, 0.8325, 0.1491], ["Co", "9b", 0.1689, 0.8311, 0.8338], ["Co", "18c", -0.0012, 0.2889, 0.6599]], "relaxed_in": "r²SCAN", "starting_structure": "a guess, made by putting other elements into another crystal's structure, and relaxing or resizing it with learned potentials"}, "ground_state": {"method": "r²SCAN", "program": "dft", "energy_above_hull_meV_per_atom": 62, "magnetic_order": "ferromagnetic"}, "notes_on_the_results": {"notes": ["By Löwdin's projections, Co1's d orbitals hold 7.80 electrons, and dxy + dx²−y² − (dxz + dyz)/2 − dz² is +0.06, with z along the axis of Vzz; Co2's d orbitals hold 7.75 electrons, and dxy + dx²−y² − (dxz + dyz)/2 − dz² is −0.03, with z along the axis of Vzz; Co3's d orbitals hold 7.75 electrons, and dxy + dx²−y² − (dxz + dyz)/2 − dz² is −0.08, with z along the axis of Vzz. These counts move charge from anions to cations, so they compare only between sites with like neighbours, and to about 0.03 electron. A positive imbalance makes Vzz more positive, but uneven p orbitals, which aren't counted, often outweigh it.", "At Y1, Y2, Fe1 and Fe2, a coarser mesh of k-points may change the gradient by up to a quarter, or by 0.04 × 10²¹ V/m² where it is small.", "Where the asymmetry is near 1, Vzz's sign and axis say little."]}, "run_times": {"this_property": ["r²SCAN single point with electric field gradients, 2 runs (19 atoms, spin-polarised): 4.1 min (864 k-points) and 4.7 min (400 k-points) on 16 vCPUs (Intel Xeon).", "r²SCAN single point (19 atoms, 400 k-points, spin-polarised): 3.7 min on 16 vCPUs (Intel Xeon).", "Together these used 3.3 vCPU-hours."]}}